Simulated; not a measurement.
{"formula": "Ba3AsS", "space_group": "P2_1/m", "property": "band gap", "method": {"name": "HSE06, without phonons or spin–orbit coupling", "program": "dft", "known_error": "In our tests HSE06 left no gap in two magnets that are measured to have one of about 1 eV or more."}, "notes": ["The calculation keeps the crystal's symmetry, so it could miss a gap that needs orbitals or charges to order, or atoms to pair.", "The remaining notes are on the crystal's structure and ground state.", "r²SCAN+rVV10 can give a metal moments that are too large, or that the real one lacks, and can choose the wrong order."], "caution": "The crystal's structure or ground state is in some doubt; see the notes after the results.", "structure": {"cell": {"a": 9.51, "b": 4.451, "c": 9.509, "beta": 104.2}, "sites": [["Ba", "2e", 0.0773, 0.25, 0.3318], ["Ba", "2e", 0.2672, 0.25, 0.015], ["Ba", "2e", 0.5949, 0.25, 0.3559], ["As", "2e", 0.6773, 0.25, 0.7181], ["S", "2e", 0.1675, 0.25, 0.6727]], "relaxed_in": "r²SCAN+rVV10", "starting_structure": "a calculated one from the Alexandria database"}, "values": {"band_gap_eV": 0.0}, "ground_state": {"method": "r²SCAN+rVV10", "program": "dft", "energy_above_hull_meV_per_atom": 78, "band_gap_eV": 0.0, "magnetic_order": "ferromagnetic", "kind_of_order_is_decided_in_this_method": false}, "notes_on_the_results": {"notes": ["The valence and conduction bands overlap, by at least 0.67 eV.", "Neither spin has a gap at the Fermi level in HSE06.", "The remaining notes are on the crystal's structure and ground state.", "The magnetic order is undecided, since a rougher run with opposed spins, which are slight within the atomic spheres, ended near or below parallel spins and wasn't followed up."]}, "run_times": {"this_property": ["HSE06 single point with band energies (10 atoms, 48 k-points, bands at 9 k-points, spin-polarised): 42 s on 32 vCPUs (AMD EPYC)."]}}